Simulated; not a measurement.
{"step": "CH3CHNHCH3* → CH3CNHCH3* + H*", "face": "CoSi₂(110)", "about": "Part of a network of reactions for the thermal atomic layer deposition of CoSi2 on itself. The slab was cut from the crystal at rev-vdW-DF2's lattice (a = 5.349 Å), and is 7.6 Å thick, with its lowest 60% of atoms held and Co and Si outermost. In rev-vdW-DF2 its surface energy is 16% above that of the lowest face that was tried, (111), at chemical potentials midway between those of the film's equilibria with its two neighbouring solids. In rev-vdW-DF2's tests of this slab with Cl, CO and an adatom, a finer k-mesh than the energies' moved an energy of adsorption by up to 0.03 eV (1.8%), a wider cell (where the site was the same) by 0.02 eV (1.3%), and more held layers by 0.03 eV (1.8%), where the percentages are of those energies' mean size.", "method": "Plane-wave PAW DFT in our DFT code. rev-vdW-DF2 made the structures and vibrations, from starts that learned potentials proposed, and r²SCAN+rVV10, optB88-vdW and RPBE are single points on those structures. optB88-vdW is close kin to rev-vdW-DF2, so their agreement shows little, and RPBE has no dispersion, so it binds large fragments too weakly. A star marks what is adsorbed. Each fragment is alone in its cell on a clean face, where a film that grows is crowded and rough. Energies are electronic, with no zero-point energy unless they say so. The slab is Co30Si60, with its lowest 54 atoms held, in a cell of 1.21 nm² by 25 Å, with a dipole correction. Its k-mesh is 2×2 shifted for structures and 3×3 shifted for energies, which are extrapolated from a Gaussian smearing of 0.2 eV. Each energy had a search for lower electronic states. rev-vdW-DF2's also tested for a magnet, and the other methods have spin only where it found one. Wavenumbers are with the slab held still, so by the reduced mass the stretch of a bond to one of its atoms is too low, by up to about half where that atom is much the lighter. Reactants and products are each at their lowest found, and apart, from runs that aren't among those timed here. Atoms count as bonded within 1.22 times the sum of their covalent radii plus 0.1 Å, and hollows of different stacking aren't told apart.", "search": "The learned potential PET-MAD began 18 scans and 40 guesses with the bonds half made, and refined the lowest, which it also tried at 24 other places. Another learned potential climbed from 32 copies of the lowest tops. DFT tried 3 of the lowest paths, and a lower one may exist. Moves between sites and conformers are taken to be faster than the step. One calculator jumped between all these structures, which is the likely cause of any warning on its trajectory's energy.", "known_errors": ["Against 15 barriers of small molecules on Ru, Rh, Ir and NiAl, derived from measurements (three are those of functionals that match molecular beams, one of them RPBE), the mean absolute error was 0.41 eV (46% of the mean size) in rev-vdW-DF2, 0.50 (55%) in r²SCAN+rVV10, 0.35 (39%) in optB88-vdW and 0.16 (18%) in RPBE. On average rev-vdW-DF2 put the 7 from the gas 0.56 eV (77%) too low, the 5 splittings on the surface 0.29 eV (31%) too low and the 3 recombinations 0.28 eV (22%) too high. In rev-vdW-DF2, 29 differences between them of over 0.2 eV (0.87 on average) were 58% off, and 86% had the right sign. So rev-vdW-DF2 missed our pass mark (0.2 eV and 25%, with differences under 50% off and 85% right in sign). RPBE met it. Trends between faces are barely tested. No measured case had a halogen, a precursor or a large ligand, or was on Mo or a silicide.", "A random 162 steps were searched again on PET-MAD alone, about three times as hard and from another seed. In rev-vdW-DF2 its top was over 0.1 eV lower (about 14% of a typical barrier) in 24, and that much higher in 11. Only 10 of the lower ones were converged saddles that lead to the products, and those were at most 0.5 eV lower.", "As a test of the program alone, VASP made r²SCAN+rVV10 single points on the same structures for 1099 steps of smaller fragments without spin. Its barriers differed from our DFT code's by a mean 0.004 eV (0.6% of their mean size), and by at most 0.03."], "outcome": "The top is a saddle that was converged on DFT's forces, with a negative curvature along its mode. DFT relaxations from its two sides gave the structures before and after it. Those could stop at 0.05 eV/Å, so either may be a shelf and no true minimum.", "top_above_the_reactants_eV": {"rev-vdW-DF2": 1.11, "r²SCAN+rVV10": 1.08, "optB88-vdW": 1.26, "RPBE": 1.25, "range": "0.18 eV, 15% of their mean size (0.18 eV without RPBE)"}, "reaction_energy_eV": {"rev-vdW-DF2": 0.57, "r²SCAN+rVV10": 0.48, "optB88-vdW": 0.66, "RPBE": 0.59, "range": "0.18 eV, 31% of their mean size (0.18 eV without RPBE)", "signs": "agree"}, "rates": {"about": "By transition-state theory, at kT/h over the highest in free energy of the top and the two sides, with no tunnelling, diffusion or count of equivalent paths. Where two fragments meet, a constant is per site, and is to be multiplied by both coverages. The adsorbate's atoms vibrate harmonically on a rigid slab, with imaginary modes and those under 50 cm⁻¹ raised to that, which understates the entropy of what is loosely bound.", "°C": [200, 300, 400], "forward": {"rev-vdW-DF2_zero_point_change_to_the_top_eV": -0.17, "rev-vdW-DF2_prefactor_over_the_top_at_300_°C_per_s": "2.6e+12", "log10_rate_constant_per_s": {"rev-vdW-DF2": [2.3, 4.1, 5.4], "r²SCAN+rVV10": [2.7, 4.4, 5.7], "optB88-vdW": [0.7, 2.8, 4.3], "RPBE": [0.8, 2.9, 4.4], "range": [2.0, 1.6, 1.4], "range_without_RPBE": [2.0, 1.6, 1.4]}}, "backward": {"rev-vdW-DF2_zero_point_change_to_the_top_eV": -0.02, "rev-vdW-DF2_prefactor_over_the_top_at_300_°C_per_s": "5.8e+12", "log10_rate_constant_per_s": {"rev-vdW-DF2": [7.2, 8.2, 8.9], "r²SCAN+rVV10": [6.6, 7.7, 8.5], "optB88-vdW": [6.6, 7.7, 8.5], "RPBE": [6.0, 7.2, 8.0], "range": [1.2, 1.0, 0.9], "range_without_RPBE": [0.6, 0.5, 0.4]}}}, "in_rev-vdW-DF2": {"apart": {"CH3CHNHCH3*": "C to 1 Si; N to 1 Si", "CH3CNHCH3*": "C to 1 Co and 1 Si; N to 1 Co", "H*": "H to 1 Co and 1 Si"}, "along_the_path": {"before": {"eV_against_the_top_on_the_structures_mesh": -0.32, "parting_C5–H6_Å": 1.16, "bonded": "C to 1 Co and 1 Si; H to 1 Co; N to 1 Si"}, "top": {"eV_against_the_top_on_the_structures_mesh": 0.0, "parting_C5–H6_Å": 1.64, "bonded": "C to 1 Co and 1 Si; H to 1 Co; N to 1 Si"}, "after": {"eV_against_the_top_on_the_structures_mesh": -0.4, "parting_C5–H6_Å": 2.69, "bonded": "C to 1 Co and 1 Si; H to 1 Co and 1 Si; N to 1 Si"}}, "at_the_top": {"bonds_to_the_slab_Å": {"C5–Si(s)": [1.96], "C5–Co(s)": [2.03], "H6–Co(s)": [1.5], "N7–Si(s)": [2.05]}, "own_bonds_Å": {"C1–C5": 1.52, "C5–N7": 1.5, "N7–C9": 1.48}, "bader_charge_e": -0.83, "bader_charges_e": {"C1": 0.03, "C5": -0.43, "N7": -1.15, "C9": 0.29}, "work_function_eV": {"clean": 5.09, "with_it": 4.25}, "d_band_centre_of_the_bonded_atoms_when_clean_eV": -1.17, "largest_move_of_a_slab_atom_Å": 0.25, "wavenumbers_cm-1": "738i 95 135 162 250 265 287 314 327 344 494 570 628 785 984 999 1022 1041 1079 1146 1151 1352 1356 1395 1423 1430 1437 1453 1963 2917 2945 2959 2978 3001 3028 3037", "structure_Å": "C1 0.00 0.00 2.84; H2 0.35 1.03 2.69; H3 -1.01 0.05 3.28; H4 0.68 -0.48 3.56; C5 -0.03 -0.70 1.49; H6 1.58 -0.98 1.50; N7 -0.47 -2.13 1.53; H8 -1.49 -2.19 1.28; C9 -0.25 -2.87 2.79; H10 -0.61 -3.90 2.64; H11 -0.80 -2.41 3.62; H12 0.82 -2.89 3.01; Co(s) 1.38 -0.76 0.03; Si(s) -0.69 0.47 0.06; Si(s) 0.56 -2.99 -0.03"}}, "run_times": ["a search for a fragment's poses with the learned potential PET-MAD (102 atoms): 800 s on 16 vCPUs (AMD EPYC).", "a search for a step's saddles with the learned potential PET-MAD (102 atoms): 679 s on 16 vCPUs (Intel Xeon).", "rev-vdW-DF2 search for a saddle and its ends in our DFT code, with the learned potential PET-MAD choosing the steps (102 atoms): 1,272 s on 16 vCPUs (AMD EPYC).", "rev-vdW-DF2 relaxation of a slab in our DFT code (90 atoms): 25 s on 16 vCPUs (AMD EPYC).", "rev-vdW-DF2 single point on a slab in our DFT code, with a search for lower electronic states, 3 runs (90 to 102 atoms): 59 to 478 s each on 16 vCPUs (AMD EPYC, Intel Xeon).", "r²SCAN+rVV10 single point on a slab in our DFT code, with a search for lower electronic states, 2 runs (90 to 102 atoms): 132 to 219 s each on 16 vCPUs (AMD EPYC).", "optB88-vdW single point on a slab in our DFT code, with a search for lower electronic states, 2 runs (90 to 102 atoms): 69 to 154 s each on 16 vCPUs (AMD EPYC, Intel Xeon).", "RPBE single point on a slab in our DFT code, with a search for lower electronic states, 2 runs (90 to 102 atoms): 38 to 102 s each on 16 vCPUs (AMD EPYC, Intel Xeon).", "searches for saddles and their ends with a learned potential, and not DFT (102 atoms): 20 s on one shared H100.", "rev-vdW-DF2 force constants of an adsorbate by finite differences in our DFT code, 2 runs (102 atoms): 504 to 1,090 s each on 16 vCPUs (AMD EPYC)."]}